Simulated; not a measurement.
{"formula": "Bi12GeO20", "space_group": "I23", "property": "relaxed structure and ground state", "method": {"name": "r²SCAN", "program": "VASP 6.6.1", "in_general": "The crystal is relaxed with density functional theory in VASP, a plane-wave PAW code, using r²SCAN, a meta-GGA functional, with spin. DFT starts from a learned potential's guess (PET-MAD or PET-OMat) where that lies near the starting structure, and from the starting structure too where the guess goes far. A few collinear magnetic orders are tried wherever a moment survives, and the relaxation keeps the starting symmetry unless such an order lowers it. All this is at 0 K, for perfectly ordered crystals, without zero-point energy, spin–orbit coupling, a Hubbard U or long-range dispersion forces. VASP gives the energies, forces and stresses, and our own optimiser moves the atoms and the cell, with the stress corrected for the finite cutoff.", "caveats": ["Spin–orbit coupling, which is left out, may narrow this gap. In our tests on 266 insulators with bismuth, pooled over methods from PBE and r²SCAN to hybrids and G₀W₀, it took 0.45 eV off the gap in the median, and up to 1.7."]}, "values": {"volume_Å3_per_atom": 16.06, "density_g_per_cm3": 9.08, "formation_energy_eV_per_atom": -1.36, "cohesive_energy_eV_per_atom": 4.0, "band_gap_eV": 2.93, "least_direct_gap_eV": 3.27, "magnetic_order": "none"}, "structure": {"cell": {"a": 10.197}, "sites": [["Bi", "24f", 0.0164, 0.1762, 0.6813], ["Ge", "2a", 0, 0, 0], ["O", "8c", 0.1006, 0.1006, 0.1006], ["O", "8c", 0.3049, 0.3049, 0.3049], ["O", "24f", 0.0125, 0.3665, 0.2512]], "relaxed_in": "r²SCAN", "starting_structure": "a measured one from the Crystallography Open Database", "before_relaxation": {"space_group": "I23", "cell": {"a": 10.145}, "sites": [["Bi", "24f", 0.0157, 0.1759, 0.6816], ["Ge", "2a", 0, 0, 0], ["O", "8c", 0.0977, 0.0977, 0.0977], ["O", "8c", 0.3019, 0.3019, 0.3019], ["O", "24f", 0.0145, 0.3655, 0.2477]]}}, "measured": ["Measured at an unlisted temperature: a = 10.145 Å (Abrahams et al., Journal of Chemical Physics 47, 4034, 1967; COD 1534137). The relaxed volume is 1.6% larger. In the measured cell, the relaxed fractional coordinates put every atom within 0.06 Å of its measured place."], "notes_on_the_results": {"notes": ["Relaxed Bi₁₂GeO₂₀: space group I23, 33 atoms in the primitive cell, 16.06 Å³ per atom, 9.08 g/cm³", "Neighbours: Bi has 5 O (3 at 2.08 to 2.22 and 2 at 2.61 to 2.64 Å) [1 more O at 3.11 Å]. Ge has 4 O at 1.78 Å [GeO₄ tetrahedron]. O1 has 1 Ge at 1.78 Å and 3 Bi at 2.64 Å. O2 has 3 Bi at 2.22 Å. O3 has 3 Bi (1 at 2.08, 1 at 2.22 and 1 at 2.61 Å, the nearest two 120° apart). The shortest Bi–Bi distance is 3.61 Å and Bi–Ge 3.72 Å.", "Formation energy: −1.360 eV per atom, from rhombohedral Bi (space group R-3m), Ge (space group Fd-3m) and O₂ molecules.", "Magnetism: no moments survive from a start with parallel spins.", "Band gap (r²SCAN): 2.93 eV, indirect, from Γ to H. The least direct gap is 3.27 eV, at a point near k = (0.6, 0, 0). Spin–orbit coupling, which is left out, may narrow this gap. In our tests on 266 insulators with bismuth, pooled over methods from PBE and r²SCAN to hybrids and G₀W₀, it took 0.45 eV off the gap in the median, and up to 1.7. Here k is in the reciprocal axes of the conventional cell."]}, "run_times": {"this_calculation": ["VASP, r²SCAN single point (33 atoms, 2×2×2 k-mesh, spin-polarised, light settings): 12 min on 4 vCPUs (AMD EPYC).", "The learned potential PET-OMat, finite-difference Hessian to precondition DFT's relaxation, 2 runs (33 atoms): 9 to 11 s each on 4 vCPUs (AMD EPYC).", "VASP, r²SCAN relaxation, 2 runs (33 atoms): 11 min (2×2×2 k-mesh, 4 steps) and 15 min (32 k-points, 3 steps) on 16 vCPUs.", "VASP, r²SCAN single point with band energies (33 atoms, 3×3×3 k-mesh, bands at 62 k-points): 28 min on 16 vCPUs (AMD EPYC).", "Together these used 15 vCPU-hours."]}}